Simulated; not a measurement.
{"formula": "BiScO3", "space_group": "R3m", "property": "band gap under pressure", "method": {"name": "r²SCAN, from cells of slightly less and more volume with the shape and atoms relaxed, at 0 K", "program": "dft", "known_error": "In our tests of r²SCAN on nine mostly stiff crystals without moments, the gap's dE/d ln V was on average 1.0 eV from the measured one and its dE/dP 7 meV per GPa, though a soft crystal's error per GPa can be many times that."}, "notes": ["The slopes leave out spin–orbit coupling, which can change them.", "The remaining notes are on the crystal's structure and ground state.", "With spin–orbit coupling a gap in r²SCAN is usually too narrow, so it needn't be nearer the real one than the gap without."], "values": {"gap_slope_with_pressure_meV_per_GPa": -19.7, "gap_slope_with_log_volume_eV": 1.73, "least_direct_gap_slope_with_log_volume_eV": 2.05, "hydrostatic_bulk_modulus_GPa": 88.0}, "structure": {"cell": {"a": 5.847, "c": 7.436}, "sites": [["Bi", "3a", 0, 0, 0], ["Sc", "3a", 0, 0, 0.4091], ["O", "9b", 0.1545, 0.8455, 0.198]], "relaxed_in": "r²SCAN", "starting_structure": "a calculated one from the Open Quantum Materials Database"}, "ground_state": {"method": "r²SCAN", "program": "dft", "energy_above_hull_meV_per_atom": 47, "band_gap_eV": 3.41, "band_gap_with_spin_orbit_eV": 3.17, "magnetic_order": "none"}, "notes_on_the_results": {"notes": ["With 2% less and more volume (steps of 0.02 in ln V), and the shape and atoms relaxed, the pressure changes by +1.84 and −1.68 GPa, which is a bulk modulus of 88.0 GPa. Each 1% of volume changes a by 0.25% and c by 0.50%.", "The r²SCAN gap changes by −35 meV when squeezed and by +34 meV when stretched, so dE/d ln V is 1.73 eV and dE/dP is −19.7 meV per GPa.", "The least direct gap changes by −42 meV when squeezed and by +39 meV when stretched, so its dE/d ln V is 2.05 eV and its dE/dP is −23.3 meV per GPa.", "The remaining notes are on the crystal's structure and ground state.", "Another structure of this formula, one from the Materials Project in space group C2/c, lies 22 meV per atom below the crystal.", "Without spin–orbit coupling, a wide gap in r²SCAN of an oxide of Bi is typically within about 10% of the measured edge of absorption."]}, "run_times": {"this_property": ["r²SCAN relaxation in a fixed cell, 5 runs (5 atoms, 9×9×9 k-mesh): from 11 s (1 step) to 18 s (4 steps) on 4 vCPUs (AMD EPYC), summing to 76 s.", "r²SCAN single point with band energies, 3 runs (5 atoms, bands at 38 k-points): from 5 s (128 k-points) to 8 s (112 k-points) on 4 vCPUs (AMD EPYC), summing to 19 s.", "Together these used 6.3 vCPU-minutes."]}}